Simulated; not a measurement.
{"formula": "Ti2Ru3As2", "space_group": "R3m", "property": "electric field gradients and quadrupole couplings", "method": {"name": "r²SCAN", "program": "dft", "known_error": "In our tests on 74 crystals, 83 quadrupole couplings of various elements lay typically 10% from the measured ones, and within 25% four times in five, though small ones can be far off."}, "notes": ["The gradients are for atoms at rest. Vzz is the tensor's principal value of largest size. A coupling is the size of eQVzz/h, for the isotope's tabulated quadrupole moment Q (Stone, IAEA, INDC(NDS)-0833, 2021). A site's number counts its element's sites in the structure's order."], "structure": {"cell": {"a": 4.211, "c": 20.565}, "sites": [["Ti", "3a", 0, 0, 0], ["Ti", "3a", 0, 0, 0.4889], ["Ru", "3a", 0, 0, 0.1227], ["Ru", "3a", 0, 0, 0.6173], ["Ru", "3a", 0, 0, 0.8719], ["As", "3a", 0, 0, 0.2523], ["As", "3a", 0, 0, 0.7403]], "relaxed_in": "r²SCAN", "starting_structure": "a calculated one from the Open Quantum Materials Database"}, "values": {"sites": {"Ti1": {"Vzz_1e21_V_per_m2": -5.54, "asymmetry": 0.0, "isotope": "49Ti", "quadrupole_coupling_size_MHz": 33.1, "highest_NQR_line_MHz": 7.09}, "Ti2": {"Vzz_1e21_V_per_m2": 4.88, "asymmetry": 0.0, "isotope": "49Ti", "quadrupole_coupling_size_MHz": 29.1, "highest_NQR_line_MHz": 6.24}, "Ru1": {"Vzz_1e21_V_per_m2": 4.39, "asymmetry": 0.0, "isotope": "101Ru", "quadrupole_coupling_size_MHz": 48.9, "highest_NQR_line_MHz": 14.7}, "Ru2": {"Vzz_1e21_V_per_m2": -2.08, "asymmetry": 0.0, "isotope": "101Ru", "quadrupole_coupling_size_MHz": 23.2, "highest_NQR_line_MHz": 6.95}, "Ru3": {"Vzz_1e21_V_per_m2": -0.78, "asymmetry": 0.0, "isotope": "101Ru", "quadrupole_coupling_size_MHz": 8.63, "highest_NQR_line_MHz": 2.59}, "As1": {"Vzz_1e21_V_per_m2": 5.94, "asymmetry": 0.0, "Vzz_axis": "along c (towards a neighbouring Ru)", "isotope": "75As", "quadrupole_coupling_size_MHz": 44.7, "highest_NQR_line_MHz": 22.3}, "As2": {"Vzz_1e21_V_per_m2": -1.53, "asymmetry": 0.0, "Vzz_axis": "along c (towards a neighbouring Ru)", "isotope": "75As", "quadrupole_coupling_size_MHz": 11.5, "highest_NQR_line_MHz": 5.74}}}, "ground_state": {"method": "r²SCAN", "program": "dft", "energy_above_hull_meV_per_atom": 29, "magnetic_order": "none"}, "notes_on_the_results": {"notes": ["By Löwdin's projections, As1's p orbital along the axis of Vzz holds 1.17 electrons, and the two across it 1.21 each on average; As2's p orbital along the axis of Vzz holds 1.24 electrons, and the two across it 1.24 each on average. These counts move charge from anions to cations, so they compare only between sites with like neighbours, and to about 0.03 electron. In our tests an imbalance of under 0.2 electron followed the gradient poorly.", "The remaining notes are on the crystal's structure and ground state.", "At its size, the gap in r²SCAN is typically 20 to 40% too narrow, by our tests, and can be under half the real one."]}, "run_times": {"this_property": ["r²SCAN single point with electric field gradients (7 atoms, 392 k-points): 17 s on 4 vCPUs (AMD EPYC).", "r²SCAN single point (7 atoms, 392 k-points): 19 s on 4 vCPUs (AMD EPYC).", "Together these used 2.4 vCPU-minutes."]}}